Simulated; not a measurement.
{"formula": "CaIrGe2", "space_group": "Immm", "property": "plasma frequency and Fermi velocity", "method": {"name": "r²SCAN", "program": "The DFT code and BoltzTraP2 26.3.1", "known_error": "In our tests on 28 metals, its plasma frequencies missed the measured ones by 13% in the median and were mostly too high, most of all in the magnets Fe and FeSn, at 1.7 and 2.6 times the measured."}, "notes": ["BoltzTraP2 interpolated the bands from 2349 irreducible k-points. The sums over the Fermi surface are at 300 K, without spin–orbit coupling. The plasma frequency is Drude's, unscreened. All electrons are taken to have one mean free path λ, which isn't calculated. Correlations that make electrons heavier are left out."], "caution": "The crystal's structure or ground state is in some doubt; see the notes after the results.", "structure": {"cell": {"a": 4.381, "b": 8.864, "c": 15.951}, "sites": [["Ca", "4g", 0, 0.2444, 0], ["Ca", "4i", 0, 0, 0.2056], ["Ir", "8l", 0, 0.2499, 0.3524], ["Ge", "4i", 0, 0, 0.4189], ["Ge", "4j", 0.5, 0, 0.0793], ["Ge", "8l", 0, 0.3483, 0.1988]], "relaxed_in": "r²SCAN", "starting_structure": "a calculated one from the Open Quantum Materials Database"}, "values": {"plasma_frequency_eV": 3.29, "rms_fermi_velocity_1e5_m_per_s": 3.93, "resistivity_times_mean_free_path_1e-16_ohm_m2": 19.8, "lowest_plasma_frequency_eV": 1.7, "highest_plasma_frequency_eV": 4.49, "resistivity_times_mean_free_path_along_best_axis_1e-16_ohm_m2": 12.3, "resistivity_times_mean_free_path_along_worst_axis_1e-16_ohm_m2": 51.8}, "ground_state": {"method": "r²SCAN", "program": "dft", "energy_above_hull_meV_per_atom": 23, "magnetic_order": "none"}, "notes_on_the_results": {"notes": ["The plasma frequency is 4.49 eV along a, 3.07 along b and 1.70 along c, with a root mean square of 3.29. On their own k-mesh, these sums have 0.52 states per eV and atom at the Fermi level.", "The resistivity times λ is 12.3 × 10⁻¹⁶ Ω m² along a, 19.7 along b and 51.8 along c, with a harmonic mean of 19.8.", "The remaining notes are on the crystal's structure and ground state.", "Learned potentials relaxed some other structures of this formula and put them higher, and DFT didn't calculate them, so one may still be lower."]}, "run_times": {"this_property": ["r²SCAN single point with band energies, 10 runs (16 atoms, 135 k-points): from 11 s (bands at 60 k-points) to 2.0 min (bands at 1,175 k-points) on 16 vCPUs, summing to 10 min.", "BoltzTraP2, band interpolation and Boltzmann transport, 5 runs (16 atoms, 8 bands): from 3 s (60 irreducible k-points) to 30 s (2,349 irreducible k-points) on 4 vCPUs, summing to 48 s.", "Together these used 2.8 vCPU-hours."]}}